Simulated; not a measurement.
{"material": "amorphous Mg₀.₆Al₀.₄O₁.₂ on InGaP₂", "family": "amorphous insulators on silicon, germanium and other cubic channels", "design": {"channel": "InGaP2", "host": "Mg", "guest": "Al", "share": 0.4, "nitrogen": 0}, "what": "one cell of amorphous Mg₀.₆Al₀.₄O₁.₂", "formula": "Al24Mg36O72", "method": "Quenched from the melt with the learned potential PET-MAD, which also gave the vibrations, and relaxed with its cell in r²SCAN (our DFT code). The gap with vibrations is from one snapshot, so its difference from the gap at rest is noisy. A gap is at Γ. It passes over one filled level for every 20 anions, and up to as many empty ones that are spread over fewer than ten atoms. The optical permittivity is from r²SCAN in VASP.", "check_against_measurements": {"summary": "This method failed its check, against internal photoemission from one group on 12 channels and photoemission from seven groups on silicon. Between channels, a change in the insulator's conduction edge over the channel's valence edge was 0.68 eV off (root mean square), where 0.5 was allowed and predicting no change gives 0.70. A change of insulator was 0.69 eV off for electrons, against 0.64, and 0.87 for holes, against 0.92. Without silica, both were about twice as far off as predicting no change. Against internal photoemission, the conduction edges of insulators other than silica lay 0.5 eV too low on silicon, on average, and 0.5 eV too high on germanium. Barriers for holes were 0.7 eV too high on average, and Al₂O₃'s and HfO₂'s on silicon 0.9 to 2.3 eV too high. Nine of the alloy channels weren't compared, SiGe among them. The channel's gap, which the barrier for electrons subtracts, is unchecked, as are the density, the permittivity and the bonds.", "properties": {}}, "caveats": ["By our own rule, a cell is partly crystallised if its cations' strongest Bragg peak is over half a perfect crystal's. Glassy ones have 0.15 to 0.4 of it, and some lie between.", "The hybrid's gaps of these glasses can miss those of real films by about 2 eV either way. Silica's is 9.9 eV against a measured 8.9 (Afanas'ev and Stesmans, 2000)."], "quench_ps": 14.7, "partly_crystallised": false, "density_g_cm3": 2.844, "optical_permittivity_zz": 2.712, "gap_ev": {"r2scan": 3.827, "hse06": 4.848, "dielectric_dependent_pbe0": 6.719, "dielectric_dependent_pbe0_with_vibrations": 6.356}, "cations": {"Al": {"anions_around": 4.125, "median_bond_angstrom": 1.771}, "Mg": {"anions_around": 4.611, "median_bond_angstrom": 2.028}}, "largest_force_left_ev_angstrom": 0.033, "structure_from_learned_potential": {"lattice_angstrom": [[11.688, 0.0, 0.0], [0.0, 11.688, 0.0], [0.0, 0.0, 11.688]], "sites_fractional": [["Mg", 0.7905, 0.8434, 0.623], ["O", 0.9435, 0.6081, 0.1356], ["Al", 0.0467, 0.6684, 0.0469], ["O", 0.3444, 0.4989, 0.8738], ["O", 0.6109, 0.3585, 0.9937], ["O", 0.8851, 0.9195, 0.7683], ["Mg", 0.42, 0.0637, 0.8511], ["O", 0.2214, 0.7812, 0.4061], ["O", 0.8831, 0.9583, 0.5095], ["Al", 0.352, 0.0312, 0.5841], ["Mg", 0.6066, 0.0042, 0.7107], ["O", 0.793, 0.5035, 0.4137], ["Al", 0.2728, 0.857, 0.7808], ["Mg", 0.8261, 0.7814, 0.8695], ["Mg", 0.681, 0.1111, 0.2477], ["Al", 0.073, 0.5018, 0.6304], ["Al", 0.4746, 0.2395, 0.6564], ["O", 0.125, 0.8709, 0.791], ["O", 0.9724, 0.6892, 0.3977], ["Mg", 0.2828, 0.3891, 0.7518], ["O", 0.8035, 0.2786, 0.5507], ["Al", 0.1438, 0.2215, 0.2623], ["Al", 0.6215, 0.9453, 0.0021], ["Al", 0.3989, 0.598, 0.7569], ["Al", 0.1197, 0.6663, 0.4147], ["O", 0.2833, 0.9086, 0.6391], ["O", 0.838, 0.325, 0.798], ["Mg", 0.5137, 0.3579, 0.3828], ["O", 0.3345, 0.9171, 0.2172], ["O", 0.4878, 0.6897, 0.8513], ["O", 0.1241, 0.2533, 0.9362], ["Al", 0.8856, 0.4719, 0.135], ["O", 0.3996, 0.978, 0.4521], ["O", 0.9186, 0.3821, 0.2546], ["Mg", 0.0395, 0.4228, 0.3628], ["O", 0.4106, 0.6781, 0.5119], ["O", 0.7477, 0.104, 0.7046], ["O", 0.6088, 0.3018, 0.6834], ["O", 0.3083, 0.7129, 0.0128], ["Mg", 0.6845, 0.5411, 0.2901], ["Al", 0.287, 0.565, 0.997], ["Mg", 0.8986, 0.0449, 0.6485], ["Mg", 0.5799, 0.7162, 0.5581], ["O", 0.0004, 0.5663, 0.7444], ["O", 0.2514, 0.0778, 0.8164], ["Mg", 0.2654, 0.7398, 0.5778], ["Mg", 0.2684, 0.7646, 0.1709], ["Mg", 0.6454, 0.337, 0.1677], ["O", 0.5371, 0.5936, 0.0488], ["O", 0.8562, 0.1326, 0.3351], ["O", 0.2732, 0.1456, 0.2868], ["O", 0.3423, 0.4348, 0.3841], ["O", 0.3779, 0.1682, 0.9981], ["O", 0.024, 0.1437, 0.6793], ["Mg", 0.0912, 0.9454, 0.1593], ["Al", 0.8391, 0.4249, 0.5318], ["Mg", 0.1515, 0.0357, 0.6939], ["O", 0.3547, 0.4966, 0.6447], ["O", 0.3999, 0.2765, 0.7814], ["O", 0.1332, 0.3714, 0.6841], ["O", 0.5947, 0.0312, 0.8807], ["Mg", 0.6154, 0.4599, 0.6246], ["O", 0.7369, 0.4835, 0.133], ["Mg", 0.3268, 0.0716, 0.1432], ["O", 0.7665, 0.689, 0.2885], ["Mg", 0.4636, 0.3074, 0.9309], ["Al", 0.2544, 0.4633, 0.2617], ["Mg", 0.9977, 0.2485, 0.8118], ["O", 0.7598, 0.8967, 0.9692], ["Mg", 0.097, 0.2484, 0.5698], ["Mg", 0.9311, 0.7393, 0.2409], ["O", 0.0769, 0.9925, 0.3245], ["O", 0.1243, 0.2775, 0.4039], ["Al", 0.5489, 0.9513, 0.4569], ["O", 0.099, 0.7725, 0.1488], ["O", 0.9715, 0.9666, 0.0489], ["O", 0.1736, 0.3551, 0.1933], ["O", 0.2778, 0.704, 0.7495], ["O", 0.5497, 0.5964, 0.6866], ["O", 0.7186, 0.5698, 0.8881], ["O", 0.5482, 0.49, 0.4789], ["O", 0.9841, 0.737, 0.9256], ["Mg", 0.7287, 0.1811, 0.442], ["O", 0.5426, 0.4625, 0.2442], ["Al", 0.4278, 0.779, 0.9514], ["Al", 0.7516, 0.2572, 0.6937], ["Al", 0.9313, 0.9964, 0.3697], ["Mg", 0.852, 0.4962, 0.7926], ["O", 0.7746, 0.4925, 0.6459], ["O", 0.1439, 0.6189, 0.5584], ["O", 0.9286, 0.3952, 0.0143], ["O", 0.9882, 0.4357, 0.5225], ["O", 0.8987, 0.1469, 0.9162], ["Al", 0.8299, 0.6483, 0.4224], ["Mg", 0.5019, 0.8539, 0.2021], ["O", 0.655, 0.0357, 0.4007], ["Al", 0.6489, 0.5074, 0.0087], ["O", 0.4639, 0.0842, 0.6738], ["O", 0.6506, 0.9899, 0.1444], ["Al", 0.233, 0.1483, 0.9448], ["O", 0.0225, 0.1861, 0.1808], ["O", 0.4146, 0.6966, 0.2356], ["O", 0.5229, 0.8432, 0.0417], ["Al", 0.6262, 0.6562, 0.8007], ["Mg", 0.7254, 0.8411, 0.3571], ["O", 0.441, 0.2605, 0.5124], ["O", 0.8638, 0.8982, 0.2705], ["Al", 0.8902, 0.2355, 0.2284], ["O", 0.3803, 0.8976, 0.8722], ["O", 0.7143, 0.7624, 0.7525], ["Mg", 0.0903, 0.6963, 0.7938], ["O", 0.7452, 0.7368, 0.5058], ["O", 0.2353, 0.1232, 0.5581], ["Mg", 0.0076, 0.9068, 0.898], ["Mg", 0.0954, 0.3853, 0.0389], ["Mg", 0.2953, 0.2357, 0.4369], ["Mg", 0.0192, 0.1262, 0.028], ["Mg", 0.2434, 0.9765, 0.3597], ["O", 0.5542, 0.8332, 0.3613], ["Mg", 0.8228, 0.9472, 0.1157], ["O", 0.5949, 0.8923, 0.589], ["Al", 0.4639, 0.5689, 0.1733], ["O", 0.7739, 0.2207, 0.1318], ["O", 0.6339, 0.2576, 0.3178], ["Mg", 0.8082, 0.2811, 0.9694], ["Al", 0.4035, 0.5236, 0.5035], ["O", 0.1368, 0.5528, 0.0008], ["O", 0.1473, 0.5509, 0.3205], ["O", 0.1819, 0.0595, 0.058], ["Mg", 0.7915, 0.0335, 0.8599], ["O", 0.3289, 0.5081, 0.1347], ["Mg", 0.3917, 0.7741, 0.3802]]}, "structure_after_r2scan": {"lattice_angstrom": [[11.799, -0.111, -0.035], [-0.111, 11.25, 0.372], [-0.035, 0.372, 11.775]], "sites_fractional": [["Mg", 0.7473, 0.875, 0.5981], ["O", 0.9521, 0.6123, 0.1487], ["Al", 0.0553, 0.6669, 0.0553], ["O", 0.346, 0.4735, 0.879], ["O", 0.5935, 0.3872, 0.9924], ["O", 0.9044, 0.9153, 0.7935], ["Mg", 0.4284, 0.0804, 0.8534], ["O", 0.2064, 0.8011, 0.41], ["O", 0.8854, 0.9684, 0.5126], ["Al", 0.3542, 0.0319, 0.5886], ["Mg", 0.5668, 0.9378, 0.7412], ["O", 0.7868, 0.5094, 0.4135], ["Al", 0.2945, 0.8306, 0.7883], ["Mg", 0.8222, 0.7778, 0.8768], ["Mg", 0.681, 0.1128, 0.2479], ["Al", 0.072, 0.4985, 0.6294], ["Al", 0.4828, 0.2343, 0.6578], ["O", 0.1513, 0.8421, 0.8247], ["O", 0.9671, 0.6951, 0.3942], ["Mg", 0.2832, 0.3684, 0.7506], ["O", 0.7986, 0.2805, 0.5491], ["Al", 0.1285, 0.2035, 0.2739], ["Al", 0.6191, 0.9504, 0.0117], ["Al", 0.4117, 0.5818, 0.7486], ["Al", 0.1141, 0.6718, 0.4133], ["O", 0.2783, 0.9064, 0.649], ["O", 0.8379, 0.3179, 0.792], ["Mg", 0.5174, 0.3594, 0.3808], ["O", 0.339, 0.923, 0.2264], ["O", 0.5062, 0.6487, 0.8525], ["O", 0.1233, 0.25, 0.9364], ["Al", 0.8801, 0.4812, 0.128], ["O", 0.3931, 0.9878, 0.4546], ["O", 0.9074, 0.3889, 0.2521], ["Mg", 0.034, 0.4215, 0.3589], ["O", 0.3904, 0.6726, 0.4963], ["O", 0.7577, 0.0871, 0.6979], ["O", 0.6147, 0.3016, 0.682], ["O", 0.3234, 0.7067, 0.9865], ["Mg", 0.6871, 0.5464, 0.2821], ["Al", 0.2867, 0.5542, 0.9896], ["Mg", 0.9123, 0.0283, 0.6606], ["Mg", 0.5628, 0.7074, 0.5159], ["O", 0.0049, 0.5552, 0.7453], ["O", 0.2601, 0.0646, 0.8432], ["Mg", 0.2615, 0.7407, 0.5773], ["Mg", 0.2913, 0.7868, 0.1283], ["Mg", 0.6385, 0.3462, 0.1586], ["O", 0.546, 0.633, 0.0547], ["O", 0.8512, 0.1397, 0.3324], ["O", 0.2721, 0.1538, 0.2973], ["O", 0.3377, 0.4279, 0.3826], ["O", 0.376, 0.1822, 0.0114], ["O", 0.0354, 0.1308, 0.6938], ["Mg", 0.0986, 0.9394, 0.1708], ["Al", 0.8409, 0.4304, 0.5326], ["Mg", 0.167, 0.0269, 0.7154], ["O", 0.3719, 0.4752, 0.6452], ["O", 0.4101, 0.2611, 0.7854], ["O", 0.1346, 0.3635, 0.6833], ["O", 0.5983, 0.0427, 0.8887], ["Mg", 0.6218, 0.4654, 0.6114], ["O", 0.7345, 0.5019, 0.1226], ["Mg", 0.3297, 0.0898, 0.1594], ["O", 0.7597, 0.703, 0.2831], ["Mg", 0.4508, 0.3289, 0.9311], ["Al", 0.2482, 0.4657, 0.2608], ["Mg", 1.0, 0.2437, 0.8102], ["O", 0.7515, 0.8897, 0.9818], ["Mg", 0.1011, 0.2387, 0.5743], ["Mg", 0.9182, 0.7449, 0.2378], ["O", 0.0773, 0.0255, 0.3221], ["O", 0.1108, 0.2681, 0.4086], ["Al", 0.5363, 0.9499, 0.4546], ["O", 0.1274, 0.773, 0.135], ["O", 0.9798, 0.9499, 0.0584], ["O", 0.1621, 0.3559, 0.2026], ["O", 0.2967, 0.683, 0.7406], ["O", 0.5567, 0.608, 0.6661], ["O", 0.7304, 0.593, 0.8779], ["O", 0.545, 0.5035, 0.4681], ["O", 0.9765, 0.7206, 0.9355], ["Mg", 0.7312, 0.1773, 0.4429], ["O", 0.5439, 0.468, 0.2385], ["Al", 0.4641, 0.7509, 0.9513], ["Al", 0.7518, 0.244, 0.6911], ["Al", 0.9313, 0.0067, 0.3719], ["Mg", 0.8538, 0.4957, 0.7891], ["O", 0.7796, 0.5062, 0.6407], ["O", 0.1439, 0.6174, 0.5548], ["O", 0.9216, 0.4047, 0.011], ["O", 0.9875, 0.4382, 0.5208], ["O", 0.8948, 0.1388, 0.9276], ["Al", 0.8225, 0.6602, 0.4224], ["Mg", 0.503, 0.861, 0.2043], ["O", 0.6568, 0.0247, 0.4007], ["Al", 0.6457, 0.5352, 0.9995], ["O", 0.4666, 0.0743, 0.6786], ["O", 0.6499, 0.9776, 0.1588], ["Al", 0.2366, 0.1476, 0.958], ["O", 0.0131, 0.1994, 0.1682], ["O", 0.4068, 0.7004, 0.2258], ["O", 0.4992, 0.8632, 0.0426], ["Al", 0.6341, 0.6663, 0.7763], ["Mg", 0.7136, 0.8581, 0.3408], ["O", 0.4467, 0.2605, 0.5139], ["O", 0.869, 0.911, 0.2717], ["Al", 0.8829, 0.2423, 0.2187], ["O", 0.4307, 0.8701, 0.8358], ["O", 0.6954, 0.8072, 0.7596], ["Mg", 0.0901, 0.672, 0.822], ["O", 0.735, 0.7495, 0.4955], ["O", 0.2414, 0.1321, 0.5722], ["Mg", 0.0214, 0.8905, 0.9105], ["Mg", 0.0841, 0.3717, 0.0488], ["Mg", 0.2958, 0.2457, 0.4382], ["Mg", 0.0217, 0.1184, 0.0301], ["Mg", 0.2413, 0.9815, 0.3682], ["O", 0.5403, 0.8279, 0.3649], ["Mg", 0.8275, 0.9562, 0.1118], ["O", 0.573, 0.8812, 0.5851], ["Al", 0.4616, 0.5757, 0.169], ["O", 0.764, 0.225, 0.1264], ["O", 0.6313, 0.2579, 0.314], ["Mg", 0.8122, 0.2782, 0.9649], ["Al", 0.398, 0.5155, 0.4984], ["O", 0.1377, 0.5532, 0.9934], ["O", 0.1483, 0.5569, 0.3224], ["O", 0.1842, 0.0633, 0.0787], ["Mg", 0.7898, 0.0243, 0.8568], ["O", 0.331, 0.5039, 0.1314], ["Mg", 0.3667, 0.777, 0.3622]]}, "run_times": ["r²SCAN and HSE06 on the channel's crystal in our DFT code (8 atoms): 85 s on 16 vCPUs (Intel Xeon).", "melt, quench and vibrations of the glass with PET-MAD, 6 runs (132 atoms): 1,480 to 3,333 s each on 4 vCPUs (AMD EPYC, Intel Xeon).", "r²SCAN relaxation of the glass in our DFT code, 6 runs (132 atoms): 103 to 296 s each on 16 vCPUs (AMD EPYC).", "levels of the glass in our DFT code, once with HSE06 and twice with dielectric-dependent PBE0, 6 runs (132 atoms): 271 to 443 s each on 16 vCPUs (AMD EPYC).", "melt and quench of the insulator on the channel with PET-MAD, 10 runs (265 atoms): 565 to 5,473 s each on 16 vCPUs (AMD EPYC, Intel Xeon).", "r²SCAN relaxation of the stack in our DFT code, 10 runs (265 atoms): 177 to 570 s each on 16 vCPUs (AMD EPYC, Intel Xeon)."]}